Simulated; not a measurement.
{"formula": "Cr2V4S9", "space_group": "C2/c", "property": "electric field gradients and quadrupole couplings", "method": {"name": "r²SCAN", "program": "dft", "known_error": "In our tests on 74 crystals, none a known magnet or with a U, 83 quadrupole couplings lay typically 10% from the measured ones, but small ones can be far off, and in four salts with nearly degenerate d orbitals Fe's Mössbauer splittings were mostly 1.6 to 3 times too large."}, "notes": ["The gradients are for atoms at rest. Vzz is the tensor's principal value of largest size. A coupling is the size of eQVzz/h, for the isotope's tabulated quadrupole moment Q (Stone, IAEA, INDC(NDS)-0833, 2021). A site's number counts its element's sites in the structure's order.", "The gradients are those of the magnetic state, whose order, uneven filling of the orbitals or slight distortion can give a site a gradient or an asymmetry that the structure's symmetry forbids. Where it makes a site's atoms differ, the largest is given. An NQR line leaves out the hyperfine field of that order, which would split it.", "The remaining notes are on the crystal's structure and ground state.", "Without a U, r²SCAN can turn an insulating sulfide or selenide with moments into a metal, as r²SCAN did GaV₄S₈ in our tests, though most such metals had no gap in HSE06 either.", "r²SCAN can give a metal moments that are too large, or that the real one lacks, and can choose the wrong order."], "caution": "Some of these results are doubtful; see the notes after them.", "values": {"sites": {"Cr": {"Vzz_1e21_V_per_m2": 0.55, "asymmetry": 0.46, "isotope": "53Cr", "quadrupole_coupling_size_MHz": 2.0, "highest_NQR_line_MHz": 1.04}, "V1": {"Vzz_1e21_V_per_m2": 4.23, "asymmetry": 0.46, "Vzz_axis": "at 61° to its shortest bond (to S)", "isotope": "51V", "quadrupole_coupling_size_MHz": 5.32, "highest_NQR_line_MHz": 1.12}, "V2": {"Vzz_1e21_V_per_m2": -3.93, "asymmetry": 0.26, "Vzz_axis": "at 89° to its shortest bond (to S)", "isotope": "51V", "quadrupole_coupling_size_MHz": 4.95, "highest_NQR_line_MHz": 1.05}, "S1": {"Vzz_1e21_V_per_m2": -3.87, "asymmetry": 0.15, "isotope": "33S", "quadrupole_coupling_size_MHz": 6.49, "highest_NQR_line_MHz": 3.26}, "S2": {"Vzz_1e21_V_per_m2": -4.01, "asymmetry": 0.23, "isotope": "33S", "quadrupole_coupling_size_MHz": 6.73, "highest_NQR_line_MHz": 3.4}, "S3": {"Vzz_1e21_V_per_m2": -4.37, "asymmetry": 0.36, "isotope": "33S", "quadrupole_coupling_size_MHz": 7.33, "highest_NQR_line_MHz": 3.74}, "S4": {"Vzz_1e21_V_per_m2": -3.28, "asymmetry": 0.86, "isotope": "33S", "quadrupole_coupling_size_MHz": 5.5, "highest_NQR_line_MHz": 3.07}, "S5": {"Vzz_1e21_V_per_m2": -3.1, "asymmetry": 0.74, "isotope": "33S", "quadrupole_coupling_size_MHz": 5.2, "highest_NQR_line_MHz": 2.83}}}, "structure": {"cell": {"a": 10.576, "b": 5.986, "c": 16.33, "beta": 90.5}, "sites": [["Cr", "8f", 0.0018, 0.0043, 0.1558], ["V", "8f", 0.164, 0.5005, 0.1749], ["V", "8f", 0.1722, 0.4848, 0.9936], ["S", "4e", 0, 0.6876, 0.25], ["S", "8f", 0.0068, 0.3433, 0.0805], ["S", "8f", 0.1554, 0.1607, 0.2527], ["S", "8f", 0.1673, 0.1807, 0.5835], ["S", "8f", 0.1749, 0.1615, 0.9111]], "relaxed_in": "r²SCAN", "starting_structure": "a calculated one from the Alexandria database"}, "ground_state": {"method": "r²SCAN", "program": "dft", "energy_above_hull_meV_per_atom": 37, "magnetic_order": "ferromagnetic"}, "notes_on_the_results": {"notes": ["By Löwdin's projections, V1's d orbitals hold 3.67 electrons, and dxy + dx²−y² − (dxz + dyz)/2 − dz² is +0.28, with z along the axis of Vzz; V2's d orbitals hold 3.69 electrons, and dxy + dx²−y² − (dxz + dyz)/2 − dz² is −0.23, with z along the axis of Vzz. These counts move charge from anions to cations, so they compare only between sites with like neighbours, and to about 0.03 electron. A positive imbalance makes Vzz more positive, but uneven p orbitals, which aren't counted, often outweigh it.", "At Cr, S1, S2, S3, S4 and S5, a coarser mesh of k-points may change the gradient by up to a quarter, or by 0.04 × 10²¹ V/m² where it is small.", "Where the asymmetry is near 1, Vzz's sign and axis say little."]}, "run_times": {"this_property": ["r²SCAN single point with electric field gradients, 2 runs (30 atoms, spin-polarised): 79 s (120 k-points) and 1.8 min (225 k-points) on 16 vCPUs (AMD EPYC).", "r²SCAN single point (30 atoms, 192 k-points, spin-polarised): 2.0 min on 16 vCPUs (AMD EPYC).", "Together these used 81 vCPU-minutes."]}}